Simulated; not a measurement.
{"subject": "cubic SrTiO₃ with Ce on 6.25% of the Sr sites (1.0×10²¹ cm⁻³)", "series": ["Dopants on 6.25% of the Sr sites of cubic SrTiO₃ (1.0×10²¹ cm⁻³)", "Ce on Sr in cubic SrTiO₃"], "host": {"name": "cubic SrTiO₃", "space_group": "Pm-3m", "conventional_vectors_ang": {"a": [3.907, 0.0, 0.0], "b": [0.0, 3.907, 0.0], "c": [0.0, 0.0, 3.907]}, "about": "Its lattice was relaxed beforehand in our DFT code, with r²SCAN. It's kept cubic, as at room temperature, though its octahedra would turn at 0 K.", "conduction_edge_at": "Γ", "valence_edge_at": "R"}, "cell": {"about": "One neutral dopant in a periodic cell with the undoped lattice, so the dopants form an ordered array, all of them substitutional, with no pairs, clusters or compensating defects. It doesn't show whether so much can be dissolved, or how much of it would be active in a real sample. In particular, one neutral dopant can't form a negative DX centre by taking another's electron.", "formula": "Sr15Ti16O48Ce", "nearest_dopants_apart_ang": 11.1, "vectors_ang": [[0.0, 7.813, 7.813], [7.813, 0.0, 7.813], [7.813, 7.813, 0.0]]}, "structure": {"method": "r²SCAN in VASP 6.6.1 (our patched build), on a k-mesh of 3×3×3, through Γ, with our own optimiser. PBEsol first relaxed 6 starts with no symmetry in a cell of 80 atoms: the dopant on its site, with its neighbours moved out or in, with a bond broken in either of two ways, and shaken. r²SCAN then relaxed the lowest few there, each with the symmetry that it nearly had, and the best once more with no symmetry and a bond stretched. That search was repeated in a cell of 40 atoms, where free electrons cost more, and its best form, if new, was tried too. A form with less symmetry is taken only if it's lower by about 0.03 eV. In r²SCAN, a dopant whose valence differs from the replaced atom's began with a moment, and unless one is given lost it, or was lower without it. A hybrid's own relaxation, which wasn't run, might trap a carrier that this leaves free.", "known_error": "The search can miss a lower form for a dopant with two or more spare electrons. ", "site": "Sr site, beside 12 O", "point_group": "m-3m", "keeps_the_site's_symmetry": true, "dopant's_move_ang": 0.0, "bonds_ang": ["O 2.707", "O 2.707", "O 2.707", "O 2.707", "O 2.707", "O 2.707", "O 2.707", "O 2.707", "O 2.707", "O 2.707", "O 2.707", "O 2.707"], "moment_bohr_magnetons": 0.94, "the_replaced_atom's_bonds_ang": ["O 2.762", "O 2.762", "O 2.762", "O 2.762", "O 2.762", "O 2.762", "O 2.762", "O 2.762", "O 2.762", "O 2.762", "O 2.762", "O 2.762"], "atoms_near_the_dopant_ang": ["Ce 0.000 0.000 0.000", "O 0.000 1.914 1.914", "O 1.914 0.000 1.914", "O 1.914 1.914 0.000", "O -1.914 -1.914 0.000", "O -1.914 0.000 -1.914", "O -1.914 0.000 1.914", "O -1.914 1.914 0.000", "O 0.000 -1.914 -1.914", "O 0.000 -1.914 1.914", "O 1.914 -1.914 0.000", "O 0.000 1.914 -1.914", "O 1.914 0.000 -1.914", "Ti 1.960 1.960 1.960", "Ti -1.960 -1.960 1.960", "Ti -1.960 1.960 -1.960", "Ti -1.960 1.960 1.960", "Ti 1.960 -1.960 -1.960", "Ti 1.960 -1.960 1.960", "Ti 1.960 1.960 -1.960", "Ti -1.960 -1.960 -1.960", "Sr 0.000 0.000 3.915", "Sr 0.000 3.915 0.000", "Sr -3.915 0.000 0.000", "Sr 3.915 0.000 0.000", "Sr 0.000 -3.915 0.000", "Sr 0.000 0.000 -3.915"], "notes": ["Some starts went lower by distorting the host throughout the cell, and those forms weren't taken."]}, "lattice_strain": {"method": "r²SCAN in VASP 6.6.1 (our patched build): the doped cell's stress, less the undoped cell's and corrected for the plane waves' cutoff and the forces left on its atoms, over the host's stiffness. This is the strain that would free the cell, to first order, averaged over the dopant's orientations. It includes the free carriers' own effect. The bands below are at the undoped lattice, and the gap's further change is the undoped host's under this strain, in r²SCAN.", "known_error": "Against measured lattices, for 17 dopants in Si, Ge, diamond, GaAs, GaSb and two oxides, the median error in the strain over the dopants' density was 0.25 Å³, or 9%, with every sign right, which passed our check. In those oxides, Nb's in SrTiO₃ was 1% too large, and Sn's in In₂O₃ 37% too small. It has no layered host.", "mean_linear_strain_percent": 0.011, "linear_strain_over_the_dopants'_density_ang3": 0.1, "gap's_further_change_eV": -0.001}, "bands": {"method": "Each method is a self-consistent run in VASP 6.6.1 (our patched build) on the structure above, with a Gaussian smearing of 0.08 eV and no spin–orbit coupling. Our own script unfolds its orbitals by projecting them on the host's Bloch states. A doped cell's band edge is where most of the weight of the host's edge state has gone, so the dopant's own states may lie in the gap beyond it. Where the dopant splits degenerate states, an edge or valley is the mean of those that fold onto one k-point of the cell. Changes are from the same cell with no dopant, and an edge's own shift is against the mean potential at the cores of the host's atoms beyond the dopant's neighbours. A share on an atom is that of the weight within all the atoms' spheres. Carriers count as free where over half of their orbital (or 35%, if that gives a whole number of them) lies on the host's few states nearest the edge, or nearly all on its nearest dozen, and the edge itself holds some. Two filled orbitals that share one such state evenly count as one. The plane waves reach 430 eV, with the PAW files Ce_GW, O_GW, Sr_sv and Ti_sv. The undoped host's Fermi surface for that many carriers comes from fine k-meshes of its primitive cell, in the same method, at 0 K, and gives the rigid bands' values. The unfolded band's shift and slope at 4 pairs of k-points then give the values with the dopant, and those with the same carriers in a uniform background in its place. Those points lie away from the array's Bragg planes, on HSE06's surface for the nearest of 0.5, 1, 2 or 3 carriers in the cell. An ordered array also slows an orbital just by mixing in the host's states that it folds nearby, as a random alloy wouldn't. So the slope is divided by that which the same mixture of up to 14 of the nearest would have in the rigid bands. The Fermi level and the edges keep the array's repulsion between those states, except among nearly level ones, whose mean is taken. The optical mass is ne²/ε₀ωp², with ωp unscreened, so a measured plasma edge lies lower by about √ε∞. It has no enhancement by phonons. None of these functionals has the carriers' dynamical screening, which narrows a real doped crystal's gap, and only the hybrid has part of their exchange. The array folds host states near the conduction edge onto each other, and the dopant's self-consistent potential mixes them. The scattering potential is the root-mean-square matrix element between those that first become nearly level, about 0.09 eV from the edge and 0.80 Å⁻¹ apart, times the cell's volume. Where a second band is nearly level at the same wavevector, the mean includes the element with it too, which may be zero by symmetry. In the Born approximation the rate of scattering between them goes as its square. It isn't a mobility, and says nothing of scattering between other states. It's left out where the dopant mixes them strongly with further levels. Levels are from the doped cell's valence edge, and their ranges are over the k-points that were run. The dopant's own are the states with over a quarter of their weight on it, within the energies that were looked at.", "known_error": "The masses missed our check against measured plasma energies: for 10 pairs of host and dopant, HSE06's median error was 32%, and the meta-GGAs' 19 to 34%. In HSE06, Mo in In₂O₃ got no mass, and counts as a miss. P in Ge was within 1%, Sn in In₂O₃ about 10% too light, C in GaAs 45% too heavy, and Nb in SrTiO₃ 65% too light. Two labs' masses for Al in ZnO themselves differ by a factor of 1.8. The rise of the absorption edge, or of the Fermi level over the valence edge, missed our check: for 10 donors in oxides and GaN, HSE06's was always above the measured one, by a median of 0.24 eV, or 82%, and the meta-GGAs' by 0.23 to 0.29 eV. It had the right order in 39 of the 41 pairs of one lab's samples that differ by over 0.05 eV. The gap's narrowing by carriers missed our check: for Si in β-Ga₂O₃ and Zn in GaAs, HSE06 gave only about 12% of that inferred from measurements, and the meta-GGAs about 5%. Which of a dopant's carriers are bound, and its own levels, weren't checked against measurements, and one dopant in a cell can't be a mixture of charge states. Mo on 6.25% of In₂O₃'s In sites has no free electrons here in HSE06, though measured Mo-doped films have 2 to 5×10²⁰ cm⁻³. In our tests on F in ZnO and Al in Si, a cutoff of 620 eV with finer grids moved the meta-GGAs' change of gap, Fermi level and mass by at most 1%. For Al in 54 atoms of Si, a finer k-mesh moved HSE06's by 3%, 1% and under 1%. The array's shape matters. For 147 dopants in two shapes of cell, scaled to one concentration, r²SCAN's change of gap differed by a median of 0.012 eV (28% of it), and for one in ten by over 0.04 eV, or more than its own size. Between two shapes of cell, for 120 donors and acceptors in r²SCAN, the dopant's effect on the Fermi level differed by a median of 0.006 eV (2% of its depth), and for one in ten by over 0.04 eV (9%). Its effect on the mass differed by under 4% of the mass for nine in ten. ", "r²SCAN, a meta-GGA": {"k_mesh": "6×6×6, through Γ", "spin": "It was started with a moment, and the array's moments are all parallel. An edge's level is the two spins' mean.", "outcome": "Each dopant gives 1 free electron to the host's conduction band, or 1.0×10²¹ cm⁻³.", "moment_bohr_magnetons": {"cell": 0.94, "in_the_dopant's_sphere": 0.85, "in_its_neighbours'": -0.01}, "undoped_gap_eV": 2.279, "gap_change_eV": 0.121, "conduction_edge": {"shift_eV": 0.059, "weight_kept_percent": 100, "on_the_dopant_percent": 0.3, "minority_spin_over_majority_eV": 0.0}, "valence_edge": {"shift_eV": -0.062, "weight_kept_percent": 99, "on_the_dopant_percent": 0.4, "minority_spin_over_majority_eV": 0.0}, "free_electrons": {"with_the_dopant": {"fermi_level_above_the_conduction_edge_eV": 0.156, "fermi_level_above_the_valence_edge_eV": 2.556, "optical_mass_in_electron_masses": 0.747, "unscreened_plasma_energy_eV": 1.39}, "undoped_in_a_uniform_background": {"gap_change_eV": 0.088, "fermi_level_above_the_conduction_edge_eV": 0.153, "optical_mass_in_electron_masses": 0.736, "unscreened_plasma_energy_eV": 1.4}, "undoped_with_rigid_bands": {"fermi_level_above_the_conduction_edge_eV": 0.151, "optical_mass_in_electron_masses": 0.732, "unscreened_plasma_energy_eV": 1.4, "states_at_the_fermi_level_per_eV_cm3": 1.3e+22}, "rigid_bands'_change_with_spin_orbit_coupling": {"fermi_level's_depth_eV": 0.01, "optical_mass_percent": 2}}, "band_at_the_fermi_surface": {"slope_over_the_undoped_band's": 0.98, "at_each_pair_of_k_points": [0.98, 0.98, 0.98, 0.98], "with_only_the_seven_nearest_put_down_to_the_array": 0.98, "with_the_array's_own_slowing": 0.98, "weight_kept_percent": 98, "on_the_dopant_percent": 0.9, "mostly_in_its_shell": "f", "on_the_replaced_atom_when_undoped_percent": 0.1}, "scattering_potential_for_electrons_eV_ang3": 11.0, "impurity_bands_in_the_gap": [{"spin": "majority", "mean_eV": 1.87, "range_eV": [1.85, 1.88], "filled_percent": 100, "on_the_dopant_percent": 95, "on_its_neighbours_percent": 1, "can_hold_electrons": 1}], "dopant's_own_levels": [{"shell": "f", "lies": "in the gap", "spin": "majority", "mean_eV": 1.87, "range_eV": [1.85, 1.88], "filled_percent": 100, "on_the_dopant_percent": 95}, {"shell": "f", "lies": "in the conduction band", "spin": "majority", "mean_eV": 2.93, "range_eV": [2.91, 2.95], "filled_percent": 0, "on_the_dopant_percent": 94}, {"shell": "f", "lies": "in the conduction band", "spin": "majority", "mean_eV": 3.82, "range_eV": [3.7, 4.0], "filled_percent": 0, "on_the_dopant_percent": 61}, {"shell": "f", "lies": "in the conduction band", "spin": "minority", "mean_eV": 3.84, "range_eV": [3.72, 4.21], "filled_percent": 0, "on_the_dopant_percent": 68}, {"shell": "f", "lies": "in the conduction band", "spin": "minority", "mean_eV": 4.93, "range_eV": [4.92, 4.94], "filled_percent": 0, "on_the_dopant_percent": 90}], "energies_looked_at_eV": [-1.2, 4.9]}, "TASK, a meta-GGA made for band gaps": {"k_mesh": "6×6×6, through Γ", "spin": "It was started with a moment, and the array's moments are all parallel. An edge's level is the two spins' mean.", "outcome": "Each dopant gives 1 free electron to the host's conduction band, or 1.0×10²¹ cm⁻³.", "moment_bohr_magnetons": {"cell": 0.93, "in_the_dopant's_sphere": 0.9, "in_its_neighbours'": -0.04}, "undoped_gap_eV": 2.707, "gap_change_eV": 0.137, "conduction_edge": {"shift_eV": 0.069, "weight_kept_percent": 100, "on_the_dopant_percent": 0.2, "minority_spin_over_majority_eV": 0.0}, "valence_edge": {"shift_eV": -0.068, "weight_kept_percent": 99, "on_the_dopant_percent": 0.4, "minority_spin_over_majority_eV": 0.0}, "free_electrons": {"with_the_dopant": {"fermi_level_above_the_conduction_edge_eV": 0.143, "fermi_level_above_the_valence_edge_eV": 2.987, "optical_mass_in_electron_masses": 0.773, "unscreened_plasma_energy_eV": 1.37}, "undoped_in_a_uniform_background": {"gap_change_eV": 0.101, "fermi_level_above_the_conduction_edge_eV": 0.14, "optical_mass_in_electron_masses": 0.759, "unscreened_plasma_energy_eV": 1.38}, "undoped_with_rigid_bands": {"fermi_level_above_the_conduction_edge_eV": 0.137, "optical_mass_in_electron_masses": 0.757, "unscreened_plasma_energy_eV": 1.38, "states_at_the_fermi_level_per_eV_cm3": 1.5e+22}}, "band_at_the_fermi_surface": {"slope_over_the_undoped_band's": 0.98, "at_each_pair_of_k_points": [0.97, 0.98, 0.98, 0.98], "with_only_the_seven_nearest_put_down_to_the_array": 0.98, "with_the_array's_own_slowing": 0.98, "weight_kept_percent": 98, "on_the_dopant_percent": 1.1, "mostly_in_its_shell": "f", "on_the_replaced_atom_when_undoped_percent": 0.1}, "scattering_potential_for_electrons_eV_ang3": 12.0, "impurity_bands_in_the_gap": [{"spin": "majority", "mean_eV": 2.41, "range_eV": [2.38, 2.41], "filled_percent": 100, "on_the_dopant_percent": 94, "on_its_neighbours_percent": 1, "can_hold_electrons": 1}], "dopant's_own_levels": [{"shell": "f", "lies": "in the gap", "spin": "majority", "mean_eV": 2.41, "range_eV": [2.38, 2.41], "filled_percent": 100, "on_the_dopant_percent": 94}, {"shell": "f", "lies": "in the conduction band", "spin": "majority", "mean_eV": 3.25, "range_eV": [3.24, 3.25], "filled_percent": 0, "on_the_dopant_percent": 97}, {"shell": "f", "lies": "in the conduction band", "spin": "majority", "mean_eV": 3.79, "range_eV": [3.67, 4.04], "filled_percent": 0, "on_the_dopant_percent": 71}, {"shell": "f", "lies": "in the conduction band", "spin": "minority", "mean_eV": 4.24, "range_eV": [4.06, 4.68], "filled_percent": 0, "on_the_dopant_percent": 65}, {"shell": "f", "lies": "in the conduction band", "spin": "minority", "mean_eV": 5.06, "range_eV": [5.01, 5.14], "filled_percent": 0, "on_the_dopant_percent": 63}], "energies_looked_at_eV": [-1.0, 5.4]}, "LAK, a meta-GGA made for gaps and bonding": {"k_mesh": "6×6×6, through Γ", "spin": "It was started with a moment, and the array's moments are all parallel. An edge's level is the two spins' mean.", "outcome": "Each dopant gives 1 free electron to the host's conduction band, or 1.0×10²¹ cm⁻³.", "moment_bohr_magnetons": {"cell": 0.95, "in_the_dopant's_sphere": 0.98, "in_its_neighbours'": -0.01}, "undoped_gap_eV": 2.494, "gap_change_eV": 0.119, "conduction_edge": {"shift_eV": 0.058, "weight_kept_percent": 100, "on_the_dopant_percent": 0.3, "minority_spin_over_majority_eV": -0.001}, "valence_edge": {"shift_eV": -0.061, "weight_kept_percent": 99, "on_the_dopant_percent": 0.3, "minority_spin_over_majority_eV": 0.0}, "free_electrons": {"with_the_dopant": {"fermi_level_above_the_conduction_edge_eV": 0.151, "fermi_level_above_the_valence_edge_eV": 2.765, "optical_mass_in_electron_masses": 0.778, "unscreened_plasma_energy_eV": 1.36}, "undoped_in_a_uniform_background": {"gap_change_eV": 0.09, "fermi_level_above_the_conduction_edge_eV": 0.149, "optical_mass_in_electron_masses": 0.768, "unscreened_plasma_energy_eV": 1.37}, "undoped_with_rigid_bands": {"fermi_level_above_the_conduction_edge_eV": 0.147, "optical_mass_in_electron_masses": 0.765, "unscreened_plasma_energy_eV": 1.37, "states_at_the_fermi_level_per_eV_cm3": 1.3e+22}}, "band_at_the_fermi_surface": {"slope_over_the_undoped_band's": 0.98, "at_each_pair_of_k_points": [0.99, 0.98, 0.98, 0.98], "with_only_the_seven_nearest_put_down_to_the_array": 0.98, "with_the_array's_own_slowing": 0.98, "weight_kept_percent": 99, "on_the_dopant_percent": 0.6, "mostly_in_its_shell": "f", "on_the_replaced_atom_when_undoped_percent": 0.1}, "scattering_potential_for_electrons_eV_ang3": 8.0, "impurity_bands_in_the_gap": [{"spin": "majority", "mean_eV": 1.81, "range_eV": [1.8, 1.81], "filled_percent": 100, "on_the_dopant_percent": 96, "on_its_neighbours_percent": 1, "can_hold_electrons": 1}], "dopant's_own_levels": [{"shell": "f", "lies": "in the gap", "spin": "majority", "mean_eV": 1.81, "range_eV": [1.8, 1.81], "filled_percent": 100, "on_the_dopant_percent": 96}, {"shell": "f", "lies": "in the conduction band", "spin": "majority", "mean_eV": 3.14, "range_eV": [3.12, 3.18], "filled_percent": 0, "on_the_dopant_percent": 92}, {"shell": "f", "lies": "in the conduction band", "spin": "minority", "mean_eV": 4.23, "range_eV": [3.99, 4.56], "filled_percent": 0, "on_the_dopant_percent": 60}, {"shell": "f", "lies": "in the conduction band", "spin": "majority", "mean_eV": 4.25, "range_eV": [4.09, 4.51], "filled_percent": 0, "on_the_dopant_percent": 49}], "energies_looked_at_eV": [-1.2, 5.1]}, "no_result": {"HSE06": "It wasn't run in this cell."}, "agreement": "The methods agree on the number of free carriers. At the undoped lattice the gap widens in r²SCAN, TASK and LAK. Against the rigid bands', the optical mass changes by no more than 8% in r²SCAN, TASK and LAK."}, "run_times": ["PBEsol relaxation of a doped cell in VASP, 6 runs (80 atoms): 1,533 to 4,673 s each on 16 vCPUs (AMD EPYC, Intel Xeon).", "r²SCAN relaxation of a doped cell in VASP, 7 runs (40 to 80 atoms): 1,268 to 9,924 s each on 32 vCPUs (AMD EPYC, Intel Xeon).", "PBEsol relaxation of a doped cell in VASP, 6 runs (40 atoms): 748 to 2,525 s each on 8 vCPUs (AMD EPYC, Intel Xeon).", "r²SCAN relaxation of a doped cell in VASP, 2 runs (40 atoms): 428 to 990 s each on 16 vCPUs (Intel Xeon).", "r²SCAN stress of the doped cell in VASP (80 atoms): 3,638 s on 32 vCPUs (AMD EPYC).", "r²SCAN stress of the undoped cell in VASP (80 atoms): 1,286 s on 32 vCPUs (AMD EPYC).", "r²SCAN bands of the doped cell in VASP (80 atoms): 3,536 s on 32 vCPUs (Intel Xeon).", "r²SCAN bands of the undoped cell in VASP (80 atoms): 695 s on 32 vCPUs (AMD EPYC).", "r²SCAN bands of the undoped cell with carriers in a uniform background in VASP (80 atoms): 1,858 s on 32 vCPUs (AMD EPYC).", "TASK bands of the doped cell in VASP (80 atoms): 4,072 s on 32 vCPUs (AMD EPYC).", "TASK bands of the undoped cell in VASP (80 atoms): 1,466 s on 32 vCPUs (Intel Xeon).", "TASK bands of the undoped cell with carriers in a uniform background in VASP (80 atoms): 1,407 s on 32 vCPUs (Intel Xeon).", "LAK bands of the doped cell in VASP (80 atoms): 2,919 s on 32 vCPUs (Intel Xeon).", "LAK bands of the undoped cell in VASP (80 atoms): 1,266 s on 32 vCPUs (AMD EPYC).", "LAK bands of the undoped cell with carriers in a uniform background in VASP (80 atoms): 1,211 s on 32 vCPUs (AMD EPYC)."]}